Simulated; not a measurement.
{"formula": "CdZnSe2", "space_group": "Cm", "property": "self-trapping of a carrier as a small polaron", "of": {"carrier": "electron"}, "method": {"name": "r²SCAN+rVV10 supercell at one k-point, searched from several distortions in PBEsol, with the carrier's self-interaction avoided by taking its energy from an orbital of the distorted, neutral cell and its forces from a run with a twentieth of it", "program": "VASP 6.6.1, with our DFT code for the permittivities", "known_error": "In 34 cases in oxides and halides, of which only three were free holes, it agreed with measurement on whether a carrier traps itself."}, "notes": ["A starting distortion around a single atom was calculated for Cd and Zn, and for no other element.", "Only a few of the crystal's bonds and sites were distorted, so a trap elsewhere isn't ruled out.", "The remaining notes are on the crystal's structure and ground state.", "The gap in r²SCAN+rVV10 is typically 20 to 30% too narrow, by our tests."], "values": {"trapping_energy_eV": 0.0}, "structure": {"cell": {"a": 13.726, "b": 4.123, "c": 7.23, "beta": 99.62}, "sites": [["Cd", "2a", 0, 0, 0], ["Cd", "2a", 0.2438, 0, 0.7335], ["Zn", "2a", 0.4926, 0, 0.484], ["Zn", "2a", 0.7485, 0, 0.2447], ["Se", "2a", 0.1949, 0, 0.0709], ["Se", "2a", 0.4381, 0, 0.7878], ["Se", "2a", 0.6731, 0, 0.5285], ["Se", "2a", 0.9295, 0, 0.3179]], "relaxed_in": "r²SCAN+rVV10", "starting_structure": "a calculated one from the Alexandria database"}, "ground_state": {"method": "r²SCAN+rVV10", "program": "our DFT code", "energy_above_hull_meV_per_atom": 10, "magnetic_order": "none"}, "notes_on_the_results": {"notes": ["The supercell has 48 atoms, and its images lie 11.0 Å apart. In that cell, at one mean-value k-point, away from Γ, VASP relaxed five starting distortions with PBEsol, in which none bound the electron, and then the likeliest of them with r²SCAN+rVV10. In r²SCAN+rVV10, at that k-point, the undistorted cell's lowest empty orbital is 57% on Se, 24% on Cd and 19% on Zn, counting only what lies within spheres about the atoms, which would miss much of it if it is s-like.", "No self-trapped electron was found. From the likeliest starting structure it spread too far to count as localised in both functionals, even when the forces that it exerts on the atoms were artificially increased. So the trapping energy is given as 0. A large polaron, wider than the cell, isn't ruled out.", "The remaining notes are on the crystal's structure and ground state.", "Another structure of this formula, one built by analogy in space group I-42d, lies 5 meV per atom below the crystal."]}, "run_times": {"this_property": ["Our DFT code, r²SCAN single point, 2 runs (8 atoms): 9 s (48 k-points) and 24 s (200 k-points) on 4 vCPUs (AMD EPYC).", "Our DFT code, r²SCAN single point with band energies, 2 runs (8 atoms, 48 k-points): 8 s (bands at 5 k-points) and 26 s (bands at 108 k-points) on 4 vCPUs (AMD EPYC).", "Our DFT code, r²SCAN DFPT Γ-point phonons, permittivity and Born charges with their ground state (8 atoms, 128 k-points, 363-point k-mesh for the density and further k-points of its own for the field's response): 2.2 min on 16 vCPUs (AMD EPYC)."]}}